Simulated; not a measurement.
{"formula": "CdZnTe2", "space_group": "Cm", "property": "point defect", "of": {"defect": "Te on Cd's site", "site": ["Cd", "2a", 0.2449, 0, 0.7371]}, "method": {"name": "r²SCAN+rVV10 supercell at one k-point, searched from several starting structures in PBEsol, corrected for its size, and set against HSE06's band edges", "program": "VASP 6.6.1, with our DFT code for the band edges and the permittivity, and pydefect 0.10.1 for the correction", "known_error": "This sort of defect wasn't checked systematically, but donors' levels deeper than 0.1 eV were 0.4 eV from measured ones on average, and anion vacancies' 0.6 eV; formation energies were 0.5 eV off for Schottky and Frenkel pairs, nearly all in halides, and a like calculation of neutral oxygen vacancies was 0.8 eV off."}, "notes": ["Charges from +4 to −2 were calculated, in a supercell of 48 atoms whose images lie 11.8 Å apart. There, at one mean-value k-point, away from Γ, VASP relaxed 26 defect structures with PBEsol, and then, with r²SCAN+rVV10, the best at each charge that the defect held. A relaxation stops, often at its first step in the second functional, once it is predicted to gain under 4 meV more in the first or 8 meV in the second, and that gain is counted. One that runs out of steps may have up to 50 meV left. The size correction (after Kumagai and Oba) uses a static permittivity of 10.5 to 10.6 by axis. Of two sites it is on the one that is lowest at a charge of +4, by 0.01 eV in PBEsol. Its other charges were started only there, and on another site its levels may differ.", "The remaining notes are on the crystal's structure and ground state.", "The gap in r²SCAN+rVV10 is typically 20 to 30% too narrow, by our tests.", "With spin–orbit coupling a gap in r²SCAN+rVV10 is usually too narrow, so it needn't be nearer the real one than the gap without."], "caution": "Some of these results are doubtful; see the notes after them.", "structure": {"cell": {"a": 14.74, "b": 4.433, "c": 7.747, "beta": 99.74}, "sites": [["Cd", "2a", 0, 0, 0], ["Cd", "2a", 0.2449, 0, 0.7371], ["Zn", "2a", 0.4938, 0, 0.4858], ["Zn", "2a", 0.7488, 0, 0.2468], ["Te", "2a", 0.1938, 0, 0.0712], ["Te", "2a", 0.4383, 0, 0.7911], ["Te", "2a", 0.6753, 0, 0.5347], ["Te", "2a", 0.9306, 0, 0.3174]], "relaxed_in": "r²SCAN+rVV10", "starting_structure": "a calculated one from the Alexandria database"}, "values": {"host_band_gap_eV": 1.83, "stable_charges": [2, 1, 0, -2], "further_charges_may_be_stable": true, "transition_levels": [{"charges": "+2/+1", "above_valence_band_eV": 0.05, "below_conduction_band_eV": 1.78}, {"charges": "+1/0", "above_valence_band_eV": 0.42, "below_conduction_band_eV": 1.42}, {"charges": "0/-2", "above_valence_band_eV": 1.41, "below_conduction_band_eV": 0.43}], "formation_energy_with_fermi_level_at_valence_band_top_eV": {"+2": 0.86, "+1": 0.91, "0": 1.32, "-1": 2.74, "-2": 4.13}, "formation_energy_with_fermi_level_in_mid_gap_eV": 1.32, "growth_for_these_energies": {"favours_the_defect": "most", "chemical_potentials_from_elements_at_0_K_eV": {"Te": 0.0, "Cd": -1.03}, "in_equilibrium_with": ["the phases into which the crystal would decompose, in its place", "elemental Te", "solid ZnTe from the Materials Project"]}, "opposite_growth": {"chemical_potentials_from_elements_at_0_K_eV": {"Te": -1.03, "Cd": 0.0}, "in_equilibrium_with": ["the phases into which the crystal would decompose, in its place", "elemental Cd", "solid ZnTe from the Materials Project"], "adds_to_formation_energy_eV": 2.07}, "unpaired_electrons": {"+2": 0, "+1": 1, "0": 0, "-2": 0}, "capture_of_a_carrier": {"charge_before": -2, "captures": "hole", "zero_phonon_line_eV": 1.4, "relaxation_energy_eV": 0.29, "mean_phonon_energy_meV": 12, "huang_rhys_factor": 23.8, "classical_barrier_to_nonradiative_capture_eV": 1.07, "emission_peak_if_radiative_eV": 1.11, "emission_width_at_300_K_eV": 0.29}}, "ground_state": {"method": "r²SCAN+rVV10", "program": "our DFT code", "energy_above_hull_meV_per_atom": 8, "magnetic_order": "none"}, "notes_on_the_results": {"notes": ["Aligned by the mean electrostatic potential, HSE06's valence-band top lies 0.24 eV below r²SCAN+rVV10's, and its conduction-band bottom 0.20 eV above r²SCAN+rVV10's, whose gap is 1.39 eV with the supercell's settings. These values leave out spin–orbit coupling, which narrows the ground state's gap by 0.25 eV. Unless it is said below, a deep level stays put while those edges move, so its depth changes by that edge's shift.", "The level (0/−2) takes more than one electron at once, but there the charge −1 lies 0.01 eV higher, so near that a negative U isn't shown.", "At a charge of +2, it has 4 Te at 2.89 to 3.03 Å, where Cd had 4 Te at 2.81 Å. At a charge of +1, with one unpaired electron and 84% of the atoms' spin on two Te, it has 4 Te at 2.93 to 3.34 Å, where Cd had 4 Te at 2.81 Å, and lies 0.6 Å off the site. At a charge of 0, it has 3 Te at 2.90 to 2.95 Å, where Cd had 4 Te at 2.81 Å (of which 1 Te is now 3.68 Å away), and lies 1.0 Å off the site. At a charge of −2, it has 1 Zn at 2.63 Å and 2 Te at 2.86 to 2.95 Å, where Cd had 4 Te at 2.81 Å (of which 2 Te are now 3.76 Å away), and lies 1.7 Å off the site, and one Te atom has moved 1.2 Å away from the defect's site.", "These energies put the crystal 8 meV per atom above its competing phases of other formulas, which is within the functional's error, so it is taken as level with them, which narrows the chemical potentials' range or fixes them.", "At a charge of −2 the defect can capture a hole from the valence-band top, which frees 1.40 eV. The atoms then move, by 6.9 amu^½ Å in mass-weighted distance, and give 0.29 eV to phonons, so the emission peaks at 1.11 eV. Of that relaxation, 0.06 eV is the correction for the cell's size, mostly for the ions' polarisation beyond it. The motion and its forces are only those within the cell. By the forces that set off that motion, the phonons' mean energy is 12 meV, and so the Huang–Rhys factor is 24. That makes the band 0.14 eV wide at half its height in the cold, and 0.29 eV at 300 K. The two states' parabolas cross 1.1 eV up, which is the classical barrier to capture without light. Any error in HSE06's gap passes into these energies. This capture is at the level (−1/−2), 1.40 eV above the valence-band top and 0.43 eV below the conduction-band bottom. That isn't among the levels above, since the state at a charge of −1 misses being stable by 0.01 eV where it comes nearest. In that state, with one unpaired electron and 55% of the atoms' spin on one Te, it has 1 Zn at 2.77 Å and 3 Te at 2.89 to 3.37 Å, where Cd had 4 Te at 2.81 Å (of which 1 Te is now 3.70 Å away), and lies 1.4 Å off the site, and one Te atom has moved 1.0 Å away from the defect's site. Stiff modes rule the phonons' mean energy, so the Huang–Rhys factor is a lower bound. In our tests in GaN, this method's emission peaks were 0.15 to 0.9 eV too low.", "That near the valence-band top, and at so high a charge, (+2/+1) may not lie in the gap at all, given the error of the correction for the cell's size.", "The level (+2/+1) lies inside r²SCAN's own valence band, and would leave the gap if it moved with that edge to HSE06's. Places off the site weren't searched at a charge of +4, and so small an ion may lie lower at one. Only the nearest neighbours are listed, so longer bonds may be left out.", "Another form of this crystal is 4 meV per atom lower, so this one may be unstable to a distortion that this supercell can't hold."]}, "run_times": {"this_property": ["Our DFT code, r²SCAN single point, 2 runs (8 atoms): 8 s (36 k-points) and 20 s (160 k-points) on 4 vCPUs (AMD EPYC).", "Our DFT code, r²SCAN single point with band energies, 3 runs (8 atoms): from 9 s (36 k-points, bands at 11 k-points) to 29 s (36 k-points, bands at 100 k-points) on 4 vCPUs (AMD EPYC), summing to 56 s.", "Our DFT code, HSE06 single point (8 atoms, 72 k-points): 2.2 min on 16 vCPUs (AMD EPYC).", "Our DFT code, r²SCAN DFPT Γ-point phonons, permittivity and Born charges with their ground state (8 atoms, 96 k-points, 432-point k-mesh for the density and further k-points of its own for the field's response): 3.7 min on 16 vCPUs (AMD EPYC).", "pydefect, finite-size charge corrections, 26 runs: 2 to 4 s each on 4 vCPUs, summing to 74 s.", "Its runs, timed or not, include those on the perfect crystal, and any on an element, but not those behind its hull of competing phases."]}}